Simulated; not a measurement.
{"formula": "KSCN", "space_group": "Pbcm", "property": "Bader charges", "method": {"name": "r²SCAN, with Bader's analysis of the density", "program": "our DFT code", "known_error": "In our tests on over 100 crystals, our DFT code's and VASP's mean charges of an element differed by 0.01 e in the median, and by about 0.3 e at most, in perchlorates, where our DFT code's match a calculation with all the electrons."}, "notes": ["A Bader charge is not an oxidation state: in a salt it's usually smaller, and in an alloy it also counts how the atoms share the space.", "Our own script averages the atoms' charges, and gives any maximum of the density on a bond between two like atoms of a non-metal or metalloid to those atoms.", "The remaining notes are on the crystal's structure and ground state.", "The gap in r²SCAN is typically 20 to 30% too narrow, by our tests."], "values": {"mean_charges_e": {"K": 0.86, "C": 0.51, "N": -1.46, "S": 0.09}, "mean_basin_volumes_Å3": {"K": 21.0, "C": 11.1, "N": 21.4, "S": 30.3}}, "structure": {"cell": {"a": 6.696, "b": 6.665, "c": 7.517}, "sites": [["K", "4c", 0.1967, 0.25, 0], ["C", "4d", 0.2313, 0.7102, 0.25], ["N", "4d", 0.1104, 0.5813, 0.25], ["S", "4d", 0.3975, 0.8887, 0.25]], "relaxed_in": "r²SCAN", "starting_structure": "a calculated one from the Materials Project"}, "ground_state": {"method": "r²SCAN", "program": "our DFT code", "energy_above_hull_meV_per_atom": 34, "magnetic_order": "none"}, "run_times": {"this_property": ["Our DFT code, r²SCAN single point with Bader charges (16 atoms, 120 k-points): 25 s on 4 vCPUs (AMD EPYC)."]}}